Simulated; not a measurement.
{"formula": "PbVSbO6", "space_group": "P312", "property": "band gap", "method": {"name": "HSE06, without phonons or spin–orbit coupling, but for the values that name the coupling", "program": "dft", "known_error": "In our tests on 31 oxides and halides of Zn, Cd, Ga, In, Ge, Sn or Sb, HSE06's gap was nearly always narrower than the measured one, by 0.55 eV on average."}, "notes": ["The change that spin–orbit coupling makes to the gap is from HSE06 made self-consistent with it."], "structure": {"cell": {"a": 5.18, "c": 5.3}, "sites": [["Pb", "1a", 0, 0, 0], ["V", "1d", "1/3", "2/3", 0.5], ["Sb", "1f", "2/3", "1/3", 0.5], ["O", "6l", 0.0142, 0.3948, 0.7035]], "relaxed_in": "r²SCAN", "starting_structure": "a calculated one from the Alexandria database"}, "values": {"band_gap_eV": 1.61, "gap_type": "direct", "valence_top_at": "A", "conduction_bottom_at": "A", "least_direct_gap_eV": 1.61, "band_gap_with_spin_orbit_eV": 1.58, "least_direct_gap_with_spin_orbit_eV": 1.58}, "ground_state": {"method": "r²SCAN", "program": "dft", "energy_above_hull_meV_per_atom": 75, "band_gap_eV": 0.76, "band_gap_with_spin_orbit_eV": 0.74, "magnetic_order": "none"}, "notes_on_the_results": {"notes": ["The coupling changes the ground state's gap by at most a third, and on average narrows its direct gaps by under a third of the least one, so the bands are taken not to be inverted by it."]}, "run_times": {"this_property": ["HSE06 single point with band energies (9 atoms, 135 k-points, bands at 5 k-points): 34 s on 16 vCPUs (Intel Xeon).", "HSE06+SOC single point with band energies (9 atoms, 135 k-points, bands at 1 k-point): 3.4 min on 16 vCPUs (Intel Xeon).", "Together these used 63 vCPU-minutes."]}}